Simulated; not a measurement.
{"formula": "PdPt6Cu", "space_group": "P4/mmm", "property": "Bader charges", "method": {"name": "r²SCAN, with Bader's analysis of the density", "program": "our DFT code", "known_error": "In our tests on over 100 crystals, our DFT code's and VASP's mean charges of an element differed by 0.01 e in the median, and by about 0.3 e at most, in perchlorates, where our DFT code's match a calculation with all the electrons."}, "notes": ["A Bader charge is not an oxidation state: in a salt it's usually smaller, and in an alloy it also counts how the atoms share the space.", "Our own script averages the atoms' charges, and gives any maximum of the density on a bond between two like atoms of a non-metal or metalloid to those atoms.", "Electrons between the atoms, as in an electride, count as an atom's unless the density has a maximum there.", "The values leave out spin–orbit coupling."], "values": {"mean_charges_e": {"Pd": 0.18, "Pt": -0.11, "Cu": 0.5}, "mean_basin_volumes_Å3": {"Pd": 13.5, "Pt": 15.8, "Cu": 9.8}}, "structure": {"cell": {"a": 3.893, "c": 7.804}, "sites": [["Pd", "1a", 0, 0, 0], ["Pt", "1c", 0.5, 0.5, 0], ["Pt", "1d", 0.5, 0.5, 0.5], ["Pt", "4i", 0, 0.5, 0.2573], ["Cu", "1b", 0, 0, 0.5]], "relaxed_in": "r²SCAN", "starting_structure": "a calculated one from the Alexandria database"}, "ground_state": {"method": "r²SCAN", "program": "our DFT code", "energy_above_hull_meV_per_atom": 0, "magnetic_order": "none"}, "run_times": {"this_property": ["Our DFT code, r²SCAN single point with Bader charges (8 atoms, 810 k-points): 25 s on 4 vCPUs (AMD EPYC)."]}}